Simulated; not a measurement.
{"formula": "BiFe2Si2O9", "space_group": "P1", "property": "orbital make-up of the electronic states", "method": {"name": "r²SCAN+U+rVV10 (U = 2.5 eV on Fe), with Löwdin's projections of the states", "program": "our DFT code", "known_error": "In our tests on eleven compounds of Cr to Ni, VASP's U, which acts on other orbitals than our DFT code's, gave the d states 1 to 9 points more of the valence edge, in one made the lowest empty state another band's, and moved the d states' centre up by up to 0.4 eV and the anion's p down by up to 0.6 in the five where those were compared, while another choice of orbitals often changes a share by 10 to 60% of itself."}, "notes": ["Our DFT code projects the states on free atoms' orbitals, made orthogonal by Löwdin's method, and our own script averages over energy, so counts and shares are approximate.", "A shell's centre is the mean energy of the middle 80% of its filled states, over all its element's atoms, and its marks are the means around their 10% and 90% points. Its count includes its share of the bonds, so a formally empty shell has one too.", "What a shell has below the lowest energy that is counted, as in the 2s bands of N, O and F, is left out, so its count can be short.", "Energies are from the valence-band top, and states are counted down to −12 eV, or −17 for Bi 6s. A shell may have gaps between its marks, so its centre is a mean and needn't be a level. Weight in a distant band can pull a mark far out, and the centre too.", "The U lowers the filled states of the shell that it acts on and raises the empty ones, so these figures depend on its size.", "The shares of the highest filled and the lowest empty state are means over any states that are degenerate with them. Those within 0.3 eV can differ, since a flatter band nearby can outweigh that state.", "The rest of the states lies in shells that aren't named, such as most elements' outer s, or in no orbital, as between the atoms. Most metals' empty p shells aren't projected on, so their neighbours' counts and shares take in part of that weight.", "These states are calculated without spin–orbit coupling, which would split Bi 6p.", "The remaining notes are on the crystal's structure and ground state.", "In our tests on oxides, the gap in r²SCAN with a U missed measured ones by 0.5 eV on average, and was about as often too wide as too narrow.", "r²SCAN+U+rVV10 can choose the wrong magnetic order, or give one to a crystal that really has none."], "caution": "The crystal's structure or ground state is in some doubt; see the notes after the results.", "values": {"filled_shells": {"Bi 6s": {"electrons_per_atom": 1.7, "centre_eV": -8.2, "lower_mark_eV": -9.6, "upper_mark_eV": -1.7}, "Bi 6p": {"electrons_per_atom": 1.3, "centre_eV": -3.36, "lower_mark_eV": -5.9, "upper_mark_eV": -1.1}, "Fe 3d": {"electrons_per_atom": 5.6, "centre_eV": -5.55, "lower_mark_eV": -7.0, "upper_mark_eV": -1.7}, "Si 3p": {"electrons_per_atom": 0.9, "centre_eV": -5.93, "lower_mark_eV": -8.3, "upper_mark_eV": -3.3}, "O 2p": {"electrons_per_atom": 5.1, "centre_eV": -3.44, "lower_mark_eV": -7.1, "upper_mark_eV": -1.0}}, "shares_within_0.3_eV_of_the_valence_band_top_percent": {"O 2p": 73, "Fe 3d": 18, "Bi 6p": 3, "Bi 6s": 2, "the rest": 3}, "shares_within_0.3_eV_of_the_conduction_band_bottom_percent": {"O 2p": 60, "Fe 3d": 30, "Bi 6p": 4, "Si 3p": 1, "the rest": 5}, "shares_of_the_highest_filled_state_percent": {"O 2p": 72, "Fe 3d": 18, "Bi 6p": 4, "Bi 6s": 3, "the rest": 3}, "shares_of_the_lowest_empty_state_percent": {"O 2p": 59, "Fe 3d": 29, "Bi 6p": 4, "the rest": 6}, "other_spins_edge_below_the_valence_band_top_eV": 0.17, "other_spins_edge_above_the_conduction_band_bottom_eV": 1.28, "top_and_bottom_have_opposite_spins": true}, "structure": {"cell": {"a": 5.147, "b": 5.186, "c": 7.639, "alpha": 95.53, "beta": 96.46, "gamma": 119.22}, "sites": [["Bi", "1a", 0, 0, 0], ["Fe", "1a", 0.4322, 0.7516, 0.2823], ["Fe", "1a", 0.7521, 0.4262, 0.2756], ["Si", "1a", 0.2155, 0.5515, 0.6498], ["Si", "1a", 0.5533, 0.2075, 0.6474], ["O", "1a", 0.0682, 0.7021, 0.148], ["O", "1a", 0.1315, 0.5085, 0.4372], ["O", "1a", 0.3927, 0.4009, 0.1324], ["O", "1a", 0.4022, 0.9069, 0.738], ["O", "1a", 0.4178, 0.4111, 0.7224], ["O", "1a", 0.4992, 0.1327, 0.4342], ["O", "1a", 0.6943, 0.0454, 0.1435], ["O", "1a", 0.7244, 0.7502, 0.4186], ["O", "1a", 0.9122, 0.3941, 0.7378]], "relaxed_in": "r²SCAN+U+rVV10 (U = 2.5 eV on Fe)", "starting_structure": "a calculated one from the Alexandria database"}, "ground_state": {"method": "r²SCAN+U+rVV10", "program": "our DFT code", "energy_above_hull_meV_per_atom": 82, "magnetic_order": "ferrimagnetic", "kind_of_order_is_decided_in_this_method": false}, "notes_on_the_results": {"notes": ["The remaining notes are on the crystal's structure and ground state.", "The crystal's relaxation began in space group Cm with 14 atoms in the primitive cell, and didn't keep that symmetry.", "The magnetic order is undecided, since the lowest states are too close to rank with confidence.", "The gap depends on the order: in r²SCAN+U+rVV10 and on the same k-points, another state, with opposed spins and no net moment, has a gap that is 0.15 eV wider.", "Against the structure on which the magnetic orders were first compared, the lowest one's relaxation shifts atoms by up to 0.12 Å.", "The electrons with a U may settle in several states, and this is the lowest that a search found in this cell."]}, "run_times": {"this_property": ["Our DFT code, r²SCAN+U+rVV10 single point with density of states (28 atoms, 60 k-points, 616-point k-mesh for the density of states, spin-polarised): 7.3 min on 16 vCPUs (AMD EPYC)."]}}